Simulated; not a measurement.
{"formula": "GdPuBr6", "space_group": "C2", "property": "one free layer's structure and bands, and the energy to peel it off the crystal", "method": {"name": "r²SCAN+rVV10, with HSE06 for the gap that is marked so", "program": "dft", "known_error": "Layers with moments or a Hubbard U are all but untested against measurement, and in our tests of r²SCAN+rVV10 on others its exfoliation energies lay within the wide scatter of measurements for three crystals and 35% under the one measurement for a fourth, the gaps of 11 monolayers were on average a fifth narrower than tunnelling spectra give on a substrate (which itself narrows them), and the ionisation energies of three dichalcogenides were within 0.15 eV of the usual values on a substrate, so that with the narrow gaps their affinities came out 0.4 to 0.6 eV too large, while wide-gap BN's ionisation energy was 1.5 eV too small. Those tests were all without HSE06."}, "notes": ["Here k is in the reciprocal vectors of the layer's cell.", "The f electrons may fill other orbitals in each run in HSE06 or with spin–orbit coupling, which isn't checked, so those gaps are less sure.", "The layer's other figures leave out spin–orbit coupling.", "The free layer keeps the order of spins that it has within the crystal, and no other was tried.", "The shortest contact between the crystal's layers is Br–Br.", "The layer was relaxed with about 14 Å of vacuum between its images, keeping its symmetry, and wasn't tested for distortions or unstable vibrations. Its cell is converged to about 0.3% by its stress, with any steps made between relaxations in fixed cells.", "The space group and the ground state are the bulk crystal's, as are the sizes of the errors in the later notes, though their warnings about the method hold for the layer too.", "The remaining notes are on the crystal's structure and ground state.", "A partly filled 5f shell has several states in r²SCAN, and a calculation can end in one that is up to 0.1 eV per atom above the lowest, with another gap and another ranking of the magnetic orders.", "r²SCAN puts the filled 5f levels of plutonium too high and the empty ones too low, so the real gap may be much wider than r²SCAN's, as it was by 1.5 to 2 eV in our tests of three dioxides.", "With spin–orbit coupling a gap in r²SCAN+rVV10 is usually too narrow, so it needn't be nearer the real one than the gap without.", "r²SCAN+rVV10 can choose the wrong magnetic order, or give one to a crystal that really has none."], "caution": "Some of these results are doubtful; see the notes after them.", "values": {"exfoliation_energy_meV_per_Å2": 9.9, "exfoliation_energy_meV_per_atom": 56, "layer_band_gap_eV": 1.07, "layer_gap_is_direct": null, "layer_least_direct_gap_within_one_spin_eV": 1.08, "layer_least_direct_gap_at": "k = (0.5, −0.5)", "layer_band_gap_hse06_eV": 3.43, "layer_band_gap_with_spin_orbit_eV": 0.92, "layer_ionisation_energy_eV": 6.09, "layer_electron_affinity_eV": 5.02, "layer_magnetic_order": "ferrimagnetic", "layer_net_moment_μB_per_formula_unit": 2.0, "layer_thickness_between_outermost_nuclei_Å": 3.23, "layer_strain_when_freed_percent": {"least": -0.1, "greatest": 0.5}, "layer_spacing_in_the_crystal_Å": 6.3, "shortest_contact_between_layers_Å": 3.91}, "structure": {"free_layer": {"layer_group_in_its_standard_setting": "c211", "cell": {"a": 7.272, "b": 7.272, "gamma": 119.88}, "columns": ["element", "x", "y", "height_Å", "moment_within_its_sphere_μB"], "atoms": [["Gd", 0.9994, 0.0006, 0.0, 6.96], ["Pu", 0.3322, 0.6677, 0.0, -4.79], ["Br", 0.6731, 0.9831, -1.613, 0.01], ["Br", 0.3104, 0.3291, -1.598, 0.01], ["Br", 0.0147, 0.6867, -1.595, 0.01], ["Br", 0.3133, 0.9853, 1.595, 0.01], ["Br", 0.6709, 0.6896, 1.598, 0.01], ["Br", 0.0169, 0.3269, 1.613, 0.01]], "relaxed_in": "r²SCAN+rVV10"}, "bulk_crystal": {"cell": {"a": 7.292, "b": 12.52, "c": 6.753, "beta": 111.08}, "sites": [["Gd", "2a", 0, 0, 0], ["Pu", "2a", 0, 0.6673, 0], ["Br", "4c", 0.2346, 0.8355, 0.2556], ["Br", "4c", 0.24, 0.005, 0.7519], ["Br", "4c", 0.2476, 0.6583, 0.7491]], "relaxed_in": "r²SCAN+rVV10", "starting_structure": "a calculated one from the Open Quantum Materials Database"}}, "ground_state": {"method": "r²SCAN+rVV10", "program": "dft", "energy_above_hull_meV_per_atom": 40, "magnetic_order": "ferrimagnetic", "kind_of_order_is_decided_in_this_method": false}, "notes_on_the_results": {"notes": ["The layer's gap comes out indirect, with its valence top at k = (0.5, 0) and its conduction bottom at k = (0.5, −0.5), but by under 0.1 eV, too little for the method to settle.", "In HSE06, by the DFT code, at the same positions and without spin–orbit coupling, the layer's gap is 3.43 eV. The crystal's gap in HSE06 is 3.40 eV.", "In the DFT code's r²SCAN+rVV10, the layer's gap is 0.92 eV with spin–orbit coupling and 1.07 eV without. The run with the coupling was started with the spins along the layer's normal.", "The layer keeps about the crystal's gap, which suggests that its f electrons fill the same orbitals. If they don't, the exfoliation energy may be far off.", "The remaining notes are on the crystal's structure and ground state.", "The ground state's moments on plutonium are the spins alone, without the orbital moments that spin–orbit coupling brings. The real moments on plutonium, and their order, may be quite different, or they may vanish.", "The magnetic order is undecided, since the lowest states are too close to rank with confidence."]}, "run_times": {"this_property": ["r²SCAN+rVV10 single point, 7 runs (8 atoms, 80 k-points, spin-polarised): 42 s to 2.8 min each on 16 vCPUs, summing to 11 min.", "r²SCAN+rVV10 single point, 3 runs (8 atoms, spin-polarised): from 1.8 min to 5.2 min (both of those: 16 k-points, cell with vacuum) on 4 vCPUs, summing to 12 min.", "r²SCAN+rVV10 relaxation in a fixed cell, 4 runs (8 atoms, 16 k-points, spin-polarised, cell with vacuum, 4 steps): 54 s to 2.2 min each on 16 vCPUs, summing to 5.4 min.", "r²SCAN+rVV10 single point with band energies, 5 runs (8 atoms, spin-polarised, cell with vacuum): from 41 s (8 k-points, bands at 13 k-points) to 1.9 min (16 k-points, bands at 58 k-points) on 16 vCPUs, summing to 5.8 min.", "HSE06 single point with band energies, 2 runs (8 atoms, 12 k-points, bands at 1 k-point, spin-polarised, cell with vacuum): 6.2 to 16 min each on 32 vCPUs.", "HSE06 single point with band energies, 2 runs (8 atoms, 3×3×3 k-mesh, bands at 3 k-points, spin-polarised): 7.0 to 8.8 min each on 16 vCPUs (Intel Xeon).", "PBEsol+U single point, 4 runs (8 atoms, spin-polarised): from 9 s (12 k-points) to 45 s (4 k-points, cell with vacuum) on 4 vCPUs, summing to 1.7 min.", "PBEsol+U search for the lowest filling of the orbitals, 2 runs (8 atoms, spin-polarised, light settings): 24 s (12 k-points) and 70 s (4 k-points, cell with vacuum) on 4 vCPUs.", "r²SCAN+rVV10+SOC single point with band energies, 2 runs (8 atoms, 8 k-points, cell with vacuum): 2.4 min (bands at 13 k-points) and 2.9 min (with a search for the band edges over many further k-points) on 16 vCPUs (AMD EPYC).", "Together these used 24 vCPU-hours."]}}